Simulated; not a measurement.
{"formula": "Sr3ZnGe2O8", "space_group": "P-3m1", "property": "infrared spectrum", "method": {"name": "r²SCAN, from the harmonic vibrations at Γ and the Born charges", "program": "dft", "known_error": "In our tests of r²SCAN on 200 measured infrared and Raman lines of 41 crystals, half of the frequencies were within 1.6% and nine in ten within 7%, soft ones worst, but no intensity was compared with a measurement."}, "notes": ["By symmetry, the optical modes are 5A1g + 6Eg, seen in Raman spectra alone; 6A2u + 7Eu, seen in infrared spectra alone; and A1u + A2g, seen in neither.", "Only a few kinds of bond are examined in naming a mode's motion, so it may also stretch others.", "The lines are at their harmonic, transverse frequencies, and a negative one is imaginary. Stability away from Γ wasn't calculated. Intensities are areas, averaged over directions and for a mole of the formula as it's written. A relative one has the largest as 100, and is null where symmetry forbids the line. Brackets give the direction of the field that is absorbed. Only the main shares of the kinetic energy are given.", "The remaining notes are on the crystal's structure and ground state.", "The gap in r²SCAN is typically 20 to 30% too narrow, by our tests."], "caution": "Some of these results are doubtful; see the notes after them.", "structure": {"cell": {"a": 5.578, "c": 7.065}, "sites": [["Sr", "1a", 0, 0, 0], ["Sr", "2d", "1/3", "2/3", 0.3554], ["Zn", "1b", 0, 0, 0.5], ["Ge", "2d", "1/3", "2/3", 0.7893], ["O", "2d", "1/3", "2/3", 0.0308], ["O", "6i", 0.1674, 0.8326, 0.6858]], "relaxed_in": "r²SCAN", "starting_structure": "a calculated one from the Alexandria database"}, "values": {"infrared_active_lines": 13, "strongest_line_cm-1": null, "as_calculated_for_the_unstable_structure": {"strongest_line_cm-1": 722, "its_intensity_km_per_mol": 2229, "total_intensity_km_per_mol": 8224, "highest_polar_longitudinal_frequency_cm-1": 926, "lines": [{"frequency_cm-1": -80, "symmetry": "Eu (⊥ c)", "relative_intensity": 25, "raman_active": false, "kinetic_energy": "O 60%, Sr 38%"}, {"frequency_cm-1": -75, "symmetry": "A2g", "relative_intensity": null, "raman_active": false, "kinetic_energy": "O 100%", "motion": "turns GeO₄ groups"}, {"frequency_cm-1": 46, "symmetry": "Eg", "relative_intensity": null, "raman_active": true, "kinetic_energy": "O 87%", "motion": "turns GeO₄ groups"}, {"frequency_cm-1": 82, "symmetry": "A1u", "relative_intensity": null, "raman_active": false, "kinetic_energy": "O 100%", "motion": "turns GeO₄ groups"}, {"frequency_cm-1": 99, "symmetry": "Eu (⊥ c)", "relative_intensity": 33, "raman_active": false, "kinetic_energy": "Sr 73%, O 17%"}, {"frequency_cm-1": 104, "symmetry": "Eg", "relative_intensity": null, "raman_active": true, "kinetic_energy": "Sr 88%"}, {"frequency_cm-1": 110, "symmetry": "A2u (∥ c)", "relative_intensity": 9, "raman_active": false, "kinetic_energy": "Sr 81%"}, {"frequency_cm-1": 127, "symmetry": "Eu (⊥ c)", "relative_intensity": 8, "raman_active": false, "kinetic_energy": "O 52%, Sr 34%"}, {"frequency_cm-1": 136, "symmetry": "A1g", "relative_intensity": null, "raman_active": true, "kinetic_energy": "Sr 75%, Ge 20%"}, {"frequency_cm-1": 148, "symmetry": "Eg", "relative_intensity": null, "raman_active": true, "kinetic_energy": "O 56%, Ge 34%", "motion": "shifts GeO₄ groups"}, {"frequency_cm-1": 176, "symmetry": "A2u (∥ c)", "relative_intensity": 7, "raman_active": false, "kinetic_energy": "Zn 51%, Sr 39%"}, {"frequency_cm-1": 183, "symmetry": "Eu (⊥ c)", "relative_intensity": 25, "raman_active": false, "kinetic_energy": "Zn 70%, O 23%"}, {"frequency_cm-1": 251, "symmetry": "A1g", "relative_intensity": null, "raman_active": true, "kinetic_energy": "Ge 43%, O 38%, Sr 19%", "motion": "shifts GeO₄ groups"}, {"frequency_cm-1": 258, "symmetry": "A2u (∥ c)", "relative_intensity": 35, "raman_active": false, "kinetic_energy": "Zn 33%, Sr 30%, O 28%"}, {"frequency_cm-1": 287, "symmetry": "Eu (⊥ c)", "relative_intensity": 0, "raman_active": false, "kinetic_energy": "O 82%", "motion": "bends GeO₄ groups"}, {"frequency_cm-1": 295, "symmetry": "Eg", "relative_intensity": null, "raman_active": true, "kinetic_energy": "O 91%", "motion": "bends GeO₄ groups"}, {"frequency_cm-1": 324, "symmetry": "Eu (⊥ c)", "relative_intensity": 39, "raman_active": false, "kinetic_energy": "O 59%, Ge 38%", "motion": "bends GeO₄ groups"}, {"frequency_cm-1": 348, "symmetry": "A2u (∥ c)", "relative_intensity": 19, "raman_active": false, "kinetic_energy": "O 52%, Ge 42%", "motion": "bends GeO₄ groups"}, {"frequency_cm-1": 355, "symmetry": "Eg", "relative_intensity": null, "raman_active": true, "kinetic_energy": "O 75%, Ge 23%", "motion": "bends GeO₄ groups"}, {"frequency_cm-1": 426, "symmetry": "A1g", "relative_intensity": null, "raman_active": true, "kinetic_energy": "O 75%, Ge 19%", "motion": "bends GeO₄ groups"}, {"frequency_cm-1": 690, "symmetry": "Eg", "relative_intensity": null, "raman_active": true, "kinetic_energy": "O 84%, Ge 16%", "motion": "stretches Ge–O antisymmetrically"}, {"frequency_cm-1": 722, "symmetry": "Eu (⊥ c)", "relative_intensity": 100, "raman_active": false, "kinetic_energy": "O 85%", "motion": "stretches Ge–O antisymmetrically"}, {"frequency_cm-1": 793, "symmetry": "A2u (∥ c)", "relative_intensity": 26, "raman_active": false, "kinetic_energy": "O 93%", "motion": "stretches Ge–O"}, {"frequency_cm-1": 829, "symmetry": "A1g", "relative_intensity": null, "raman_active": true, "kinetic_energy": "O 98%", "motion": "stretches Ge–O symmetrically"}, {"frequency_cm-1": 849, "symmetry": "A1g", "relative_intensity": null, "raman_active": true, "kinetic_energy": "O 84%, Ge 15%", "motion": "stretches Ge–O antisymmetrically"}, {"frequency_cm-1": 868, "symmetry": "A2u (∥ c)", "relative_intensity": 43, "raman_active": false, "kinetic_energy": "O 89%", "motion": "stretches Ge–O"}]}}, "ground_state": {"method": "r²SCAN", "program": "dft", "energy_above_hull_meV_per_atom": 59, "magnetic_order": "none"}, "notes_on_the_results": {"notes": ["No line or strength counts as a value, since the structure is unstable.", "The Born charges, as means over directions and each element's atoms, are 2.55 for Sr, 2.59 for Zn, 3.07 for Ge and −2.05 for O. A line's dipole needn't follow from the mean Born charges, since their principal values run from −2.96 to −1.53 for O.", "An imaginary frequency means that in r²SCAN the crystal would distort along that vibration. Moving the atoms along the vibration at 80i cm⁻¹ would lower the space group to Cm or C2, or further, depending on how its components are combined."]}, "run_times": {"this_property": ["r²SCAN DFPT Γ-point phonons, permittivity and Born charges with their ground state (14 atoms, 4×4×4 k-mesh, further k-points of its own for the field's response): 37 s on 16 vCPUs (Intel Xeon)."]}}